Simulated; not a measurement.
{"defect": "interstitial Cl", "place": "0.8 Å into the Si from interface 1, the (001) interface of Si₀.₇₅Ge₀.₂₅ under Si", "stack": "Si₀.₇₅Ge₀.₂₅ on Si(001)", "series": ["an interstitial at one place by the interface (at atom Si125) in a stack of Si₀.₇₅Ge₀.₂₅ on Si(001), by its element"], "model": "The clean cell has 240 atoms and is 12.2 × 12.2 Å in the plane. It repeats 17 Å of Si₀.₇₅Ge₀.₂₅ and 16 Å of Si, with no vacuum. The cell is a coherent (001) superlattice of 17 Å of Si₀.₇₅Ge₀.₂₅ and 16 Å of Si, with Si's r²SCAN lattice constant in the plane (a = 5.444 Å). The Si₀.₇₅Ge₀.₂₅ is compressed by 0.9%. The alloy is quasi-random, with nearly its mean composition in each plane, and its band edges are those of a small cell that was chosen to match larger random ones'. It was built from the ideal lattices, and r²SCAN relaxed its atoms and, with the alloy ordered, its period.", "method": "Plane-wave PAW DFT in our DFT code, with waves that fade out about a cutoff of 510 eV and end at 561, the one k-point (¼, ¼, ¼) and 0.01 eV of Gaussian smearing. The meta-GGA r²SCAN and the screened hybrid HSE06 each relaxed all the atoms, at a fixed lattice. The learned potential PET-MAD, which knows no charge, relaxed 68 starts near this site and proposed 27 forms. Rough neutral single points, and then the relaxed states' orbitals, suggested which charges could be stable with the Fermi level between about -0.3 and 1.1 eV on HSE06's scale below. No charge past ±4 was tried, nor past ±2 in a cell that differs from the clean one only by an O atom or an added H. r²SCAN relaxed the likeliest forms, and some that were built by rule, with the charge +1, 0 or −1. In each charge that it held, it also relaxed any new form among the lowest two that another learned potential found from those forms and 32 or more distortions. That search had two rounds, whose starts and forms are counted together, repeats included. The second had more and other distortions, and handed up to twice as many forms to r²SCAN. HSE06 relaxed the lowest of them and further starts, with the charge +1, 0 or −1. Each charge's lowest state was then solved again, in every functional, with a free spin and a search for lower electronic states. A charge counts only if it stays at the defect. Its periodic images are removed by this study's own solution of Komsa and Pasquarello's model, with a Gaussian charge and a fitted dipole between layers of calculated permittivity, lined up at the far atoms. As a check, HSE06 relaxed each state again in a cell of twice the area, without that search. A layer's band edges are calculated apart, in the same functional on a k-mesh, and lined up by the potential at its inner atoms. They are the bulk material's, and lack a thin layer's confinement, though a monolayer's are those of the lone sheet. A crystal's have r²SCAN's shift from spin–orbit coupling, which nothing else has, and a glass's lie in the tails of its bands. No energy has vibrations or temperature.", "known_errors": "Against 10 measured levels of dangling bonds at Si and SiC under SiO₂, HSE06 was 0.58 eV off on average (28% of the gap). That failed our check, as it did no better between like cases than predicting no change. On Si its +1/0 levels were on average 0.31 eV too low (28%), and its 0/−1 levels 0.13 eV too high (12%). On SiC those of a C adatom over a second-layer C, which may not be the measured centre, were 2.01 eV too high (62%). Against 46 measured levels of main-group defects in bulk crystals, placed in the middle of such stacks' channels, HSE06 gave a value for 43, and was 0.13 eV off on average (7% of the gap). That missed our marks, but beat predicting no change between like cases. Against 24 measured levels of transition metals placed likewise, HSE06 was 0.18 eV off on average (13% of the gap). That passed our check. Against 7 measured valence offsets of heterojunctions, HSE06 was 0.12 eV off on average (23% of their size). That missed our marks, but beat predicting no change between like cases. HSE06's isotropic hyperfine couplings were a median of 22% from 9 measured ones. That missed our marks, but beat predicting no change between like cases. This stack's HSE06 barrier for holes from Si₀.₇₅Ge₀.₂₅ into Si, as a mean over its interfaces, is 0.04 eV (21%) over the median of 4 laboratories' measurements. A 4×4 k-mesh moved r²SCAN's formation energies of seven defects by up to 0.03 eV (about 1%) in a stack on Si that is 12 Å wide, and a Si vacancy's by 0.18 eV (about 5%) in one of 11 Å. The search for forms had one round unless the method says two, and it can miss a lower one, above all in a glass. After one round, a harder search put some charge over 0.1 eV lower in r²SCAN in 18 of 70 random defects, by 0.55 eV on average (19% of those formation energies) and up to 1.3. After two, a third round did so in 8 of 50 others, by 0.47 eV on average (23% of those formation energies) and up to 1.0. A state with fewer than two unpaired electrons had our DFT code's light search for lower electronic states, and its standard one lowered none of 180 such states. In 139 defects, VASP's r²SCAN levels on the same structures differed by 0.02 eV on average (0.8% of the first layer's HSE06 gap).", "notes": ["In charge −1 it lies 2.0 Å into the Si from interface 1, the (001) interface of Si₀.₇₅Ge₀.₂₅ under Si.", "At a level outside the gap of Si₀.₇₅Ge₀.₂₅, one of the two charges would in time give its carrier to those bands. It stays at the defect here, since this thin cell's gap is wider or its own atoms hold it."], "conventions": "Edges, levels and orbitals count from each functional's own valence edge of Si₀.₇₅Ge₀.₂₅, where that layer comes nearest to the defect. A formation energy has the Fermi level there, and exchanges atoms with Cl₂ molecules. Atoms keep their numbers in the clean stack. The near atoms' places count from the defect's centre, with z across the layers. Each is at its periodic image nearest that, so a bond may cross the cell's edge. An IAO charge is an atom's charge in our DFT code's intrinsic atomic orbitals. A distortion includes any shift of whole layers against each other, which so small a cell can exaggerate.", "band_edges_eV": {"HSE06": {"Si₀.₇₅Ge₀.₂₅": {"valence": 0.0, "conduction": 0.91}, "Si": {"valence": -0.26, "conduction": 0.86}}, "HISS": {"Si₀.₇₅Ge₀.₂₅": {"valence": 0.0, "conduction": 1.17}, "Si": {"valence": -0.28, "conduction": 1.12}}, "TASK": {"Si₀.₇₅Ge₀.₂₅": {"valence": 0.0, "conduction": 0.83}, "Si": {"valence": -0.25, "conduction": 0.75}}, "r²SCAN": {"Si₀.₇₅Ge₀.₂₅": {"valence": 0.0, "conduction": 0.57}, "Si": {"valence": -0.24, "conduction": 0.52}}, "G₀W₀ from HSE06, in the bulk crystal, on HSE06's scale, with no like correction to the defect's levels": {"known_error": "G₀W₀'s edges aren't shown to be better than the hybrids'. It has no vertex terms or vibrations, its gap of Si is 1.41 eV, or 26% over the 1.12 measured at room temperature, and a start from r²SCAN made seven crystals' gaps 6 to 15% narrower.", "Si₀.₇₅Ge₀.₂₅": {"valence": -0.55, "conduction": 0.62}, "Si": {"valence": -0.81, "conduction": 0.6}}}, "lowest held charges as the Fermi level rises through the gap of Si₀.₇₅Ge₀.₂₅": {"HSE06": ["+1"], "HISS": ["+1"], "TASK": ["+1"], "r²SCAN": ["+1"]}, "charge_transition_levels": [{"charges": "+1/−1", "eV": {"HSE06": 1.16, "HISS": 1.4, "TASK": 1.21, "r²SCAN": 0.99}, "against Si₀.₇₅Ge₀.₂₅": {"over the conduction edge": ["HSE06", "HISS", "TASK", "r²SCAN"]}, "in_HSE06": {"both_charges_can_be_the_lowest": true, "mass_weighted_distortion_angstrom_root_u": 19.2, "note": "The two charges differ in their bonds, so the distortion and any relaxation energy include that rebonding, which may have a barrier.", "from the edges of Si₀.₇₅Ge₀.₂₅, eV": {"over_valence": 1.16, "under_conduction": -0.25}, "from the edges of Si, eV": {"over_valence": 1.43, "under_conduction": -0.3}, "eV in a cell of twice the area": 1.16}}], "charge_states": [{"charge": "+1", "formation_energy_eV": {"HSE06": 1.59, "HISS": 1.49, "r²SCAN": 1.75}, "in_HSE06": {"net_spin_moment_mu_B": 0, "atoms": [{"atom": "Cl241", "bonds_angstrom": {"Si125": 2.145, "Si140": 2.146}, "bond_angles_degrees": [135.3], "iao_charge": -0.06}, {"atom": "Si125", "bonds_angstrom": {"Cl241": 2.145, "Si131": 2.311, "Si116": 2.339, "Si115": 2.364}, "bond_angles_degrees": [77.9, 93.9, 109.9, 118.3, 119.1, 121.0], "iao_charge": 0.21, "iao_charge_in_the_clean_stack": 0.0}, {"atom": "Si140", "bonds_angstrom": {"Cl241": 2.146, "Si150": 2.307, "Si145": 2.338, "Si130": 2.36}, "bond_angles_degrees": [78.8, 92.7, 112.6, 118.6, 119.0, 120.2], "iao_charge": 0.21, "iao_charge_in_the_clean_stack": 0.0}], "new_bonds_angstrom": {"Si125–Cl241": 2.15, "Si140–Cl241": 2.15}, "broken_bonds_angstrom": {"Si125–Si140": 3.97}, "largest_move_of_a_host_atom_angstrom": {"within 5 Å": 0.81, "beyond": 0.18}, "included_correction_for_periodic_images_eV": 0.05, "near_atoms_angstrom": {"Cl241": [0.0, 0.0, 0.0], "Si125": [-0.23, 2.05, -0.58], "Si140": [0.82, -1.02, 1.7], "Si115": [-2.03, 1.01, -1.71], "Si130": [1.35, -2.53, -0.04], "Si145": [-1.26, -1.18, 2.75], "Ge120": [-0.59, -2.85, -1.47], "Si116": [1.85, 2.15, -1.65], "Ge105": [-1.25, -0.95, -2.91], "Si135": [-3.02, -1.62, 1.22], "Si131": [-0.67, 3.35, 1.28], "Si128": [-3.64, 0.23, -0.16], "Si110": [2.34, 0.17, -2.85], "Si150": [2.54, 0.16, 2.69], "Si112": [3.02, -1.65, -1.47], "Si124": [-2.48, -3.46, -0.13], "Si100": [0.59, -0.39, -4.31]}}, "change of HSE06's formation energy in a cell of twice the area, eV": 0.0, "higher_forms_without_the_electronic_search": {"r²SCAN": [{"eV_higher": 0.06, "net_spin_moment_mu_B": 0, "new_bonds_angstrom": {"Si116–Cl241": 2.15, "Si125–Cl241": 2.14}, "broken_bonds_angstrom": {"Si116–Si125": 3.96}}]}}, {"charge": "−1", "formation_energy_eV": {"HSE06": 3.92, "HISS": 4.29, "r²SCAN": 3.73}, "in_HSE06": {"net_spin_moment_mu_B": 0, "atoms": [{"atom": "Cl241", "bonds_angstrom": {"Si126": 2.441, "Si125": 2.451, "Si141": 2.452, "Si150": 2.459}, "bond_angles_degrees": [109.0, 109.3, 109.5, 109.5, 109.6, 110.0], "iao_charge": -0.3}], "new_bonds_angstrom": {"Si125–Cl241": 2.45, "Si126–Cl241": 2.44, "Si141–Cl241": 2.45, "Si150–Cl241": 2.46}, "largest_move_of_a_host_atom_angstrom": {"within 5 Å": 0.1, "beyond": 0.04}, "included_correction_for_periodic_images_eV": 0.05, "near_atoms_angstrom": {"Si125": [-0.1, 1.39, -0.2], "Si140": [0.55, -0.48, 1.23], "Si130": [1.21, -2.27, -0.12], "Si115": [-1.92, 0.81, -1.55], "Cl241": [1.81, 2.01, 1.21], "Si145": [-1.27, -1.05, 2.59], "Si116": [1.8, 1.99, -1.6], "Ge120": [-0.62, -2.89, -1.51], "Ge105": [-1.26, -1.02, -2.94], "Si131": [-0.7, 3.27, 1.24], "Si150": [2.43, 0.11, 2.64], "Si135": [-3.09, -1.64, 1.22], "Si128": [-3.7, 0.18, -0.16], "Si112": [3.01, -1.65, -1.51], "Si110": [2.39, 0.15, -2.91], "Si124": [-2.49, -3.47, -0.13], "Si100": [0.6, -0.44, -4.32], "Si126": [3.7, 2.62, -0.2], "Si141": [1.18, 3.91, 2.64]}}, "change of HSE06's formation energy in a cell of twice the area, eV": 0.0}], "charges_tried_and_not_held": {"HSE06": {"0": "a hole lay in the stack's own filled states, wholly or in part"}, "r²SCAN": {"0": "an electron lay in the stack's own empty states, wholly or in part"}}, "agreement_of_the_functionals": {"formation_energies_of_one_sign": "2 of 2"}, "run_times": ["r²SCAN relaxation in our DFT code (240 atoms): 38 s on 16 vCPUs (AMD EPYC).", "search of the defect's forms with the learned potential PET-MAD, 2 runs (241 atoms): 247 to 430 s each on 16 vCPUs (AMD EPYC).", "r²SCAN single point with a search for lower states in our DFT code (240 atoms): 121 s on 16 vCPUs (AMD EPYC).", "r²SCAN rough single points on the proposed forms in our DFT code, 8 runs (241 atoms): 44 to 153 s each on 16 vCPUs (AMD EPYC 9755, Intel Xeon 6975P-C).", "r²SCAN relaxation in our DFT code, 18 runs (240 to 241 atoms): 11 to 24 s each on one H100.", "relaxations with a learned potential, and not DFT, 4 runs (241 atoms): 6 to 15 s each on one shared H100.", "r²SCAN single point with a search for lower states in our DFT code, 2 runs (241 atoms): 11 to 13 s each on one H100.", "HSE06 relaxation in our DFT code, 2 runs (240 to 480 atoms): 15 to 34 s each on one H200.", "HSE06 single point with a search for lower states in our DFT code (240 atoms): 36 s on one H200.", "HSE06 relaxation in our DFT code, 5 runs (241 to 481 atoms): 16 to 57 s each on one H100.", "HSE06 single point with a search for lower states in our DFT code, 2 runs (241 atoms): 38 to 40 s each on one H100.", "HISS single point with a search for lower states in our DFT code, 2 runs (241 atoms): 51 to 57 s each on one H100.", "HISS single point with a search for lower states in our DFT code (240 atoms): 59 s on one H200.", "TASK single point with a search for lower states in our DFT code, 2 runs (241 atoms): 11 to 12 s each on one H100.", "TASK single point with a search for lower states in our DFT code (240 atoms): 140 s on 16 vCPUs (AMD EPYC)."]}